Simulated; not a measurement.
{"formula": "Sm3Ir2Si2", "space_group": "Cmcm", "property": "vacancy", "of": {"defect": "Si vacancy", "charge": 0}, "method": {"name": "r²SCAN supercell, relaxed in a fixed cell", "program": "our DFT code", "known_error": "In 25 pure metals the vacancy's energy was 0.3 eV from the measured one on average and up to 1.1 eV off; no alloy or metallic compound was checked, and of magnetic compounds only two oxides, whose O vacancies were 0.3 and 0.9 eV too high."}, "notes": ["It is in a supercell of 70 atoms that repeats every 10.6 Å.", "The 4f electrons of Sm are held in the core, so their moments are left out, and their number can't change beside a vacancy.", "In the compound the chemical potential of Si is at most its element's, and wherever it is lower, the vacancy costs less by as much.", "The values leave out spin–orbit coupling.", "The remaining notes are on the crystal's structure and ground state.", "Sm is calculated as trivalent, with its 4f electrons held in the core, so their moment and levels are left out. Its PAW file is pslibrary's, regenerated with an added f projector that was set by agreement with VASP.", "The ground state's values with spin–orbit coupling are our DFT code's without it, plus the changes that VASP finds in r²SCAN, since our DFT code can't add it with our PAW files that hold 4f electrons in the core."], "values": {"formation_energy_with_its_atom_put_in_its_element_eV": 3.15, "the_same_with_no_atom_moved_eV": 3.31, "element_as": "Si (space group Fd-3m)", "change_of_net_moment_without_4f_moments_muB": 0.0}, "structure": {"cell": {"a": 4.12, "b": 10.602, "c": 13.329}, "sites": [["Sm", "4c", 0, 0.02, 0.25], ["Sm", "8f", 0, 0.271, 0.6044], ["Ir", "4a", 0, 0, 0], ["Ir", "4c", 0, 0.3187, 0.25], ["Si", "8f", 0, 0.4408, 0.0879]], "relaxed_in": "r²SCAN", "starting_structure": "a measured one from the Crystallography Open Database"}, "ground_state": {"method": "r²SCAN", "program": "our DFT code", "energy_above_hull_meV_per_atom": 0, "magnetic_order_without_4f_moments": "none"}, "notes_on_the_results": {"notes": ["Relaxing moves the nearest atoms: 3 Ir by 0.03 to 0.15 Å outwards; 1 Si by 0.03 Å inwards.", "A learned potential (PET-OMat) gave DFT its first guess, and found no other low minimum by pushing the atoms around this vacancy."]}, "run_times": {"this_property": ["The learned potential PET-OMat, relaxations of a supercell with a vacancy (69 atoms, 1 defect position): 23 s on 16 vCPUs (AMD EPYC).", "Our DFT code, r²SCAN relaxation in a fixed cell, 2 runs (18 k-points): 83 s (70 atoms, 4 steps) and 2.1 min (69 atoms, 6 steps) on 16 vCPUs (Intel Xeon).", "Our DFT code, r²SCAN single point, 5 runs: from 28 s (69 atoms, 18 k-points) to 19 min (69 atoms, 120 k-points) on 16 vCPUs, summing to 39 min.", "Our DFT code, r²SCAN single point (14 atoms, 90 k-points): 41 s on 4 vCPUs (Intel Xeon).", "Together these used 11 vCPU-hours.", "Its runs, timed or not, include those on the perfect crystal, but not any shared ones behind its element's energy."]}}